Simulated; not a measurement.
{"formula": "Zn3TeSe2", "space_group": "Cc", "property": "shifts of the vibrations at Γ with pressure", "method": {"name": "harmonic modes at Γ, from force constants by displacements in r²SCAN+rVV10, in cells with 2% less and more volume, with the shape and atoms relaxed", "program": "The DFT code, with our own scripts for the modes and their slopes", "known_error": "In our tests on 14 insulators without moments, half of 62 measured slopes, all under 10 cm⁻¹ per GPa, were met within 0.4, and nine in ten within 1.1."}, "notes": ["A Grüneisen parameter is −d ln ν/d ln V, and a slope is that times the frequency over the bulk modulus, both at zero pressure and 0 K.", "Under 50 cm⁻¹ neither a Grüneisen parameter nor a slope counts as a value, since a small error in the forces can change them much.", "In our tests, two codes' Grüneisen parameters differed by up to 0.15 for lines above 170 cm⁻¹, and mostly by up to 0.4 for those from 90 to 150, and none under 90 was compared. For a line near 90 cm⁻¹ that pressure softens fast, they were −5.9 and −4.4.", "Polar modes are taken at their transverse frequencies.", "The cell's angles change too, so the axes' changes needn't add up to the volume's.", "The values leave out spin–orbit coupling.", "The remaining notes are on the crystal's structure and ground state.", "The gap in r²SCAN+rVV10 is typically 20 to 30% too narrow, by our tests.", "With spin–orbit coupling a gap in r²SCAN+rVV10 is usually too narrow, so it needn't be nearer the real one than the gap without."], "values": {"highest_mode_slope_cm-1_per_GPa": 6.7, "highest_mode_gruneisen_parameter": 1.88, "least_gruneisen_parameter_of_modes_from_50_cm-1": -1.0, "modes": [{"frequency_cm-1": 49, "symmetry": "A″", "allowed_in": "Raman and infrared", "gruneisen_parameter": null, "slope_cm-1_per_GPa": null, "kinetic_energy_and_motion": "Zn 46%, Te 28%, Se 26%"}, {"frequency_cm-1": 49, "symmetry": "A′", "allowed_in": "Raman and infrared", "gruneisen_parameter": null, "slope_cm-1_per_GPa": null, "kinetic_energy_and_motion": "Zn 46%, Te 27%, Se 27%"}, {"frequency_cm-1": 62, "symmetry": "A″", "allowed_in": "Raman and infrared", "gruneisen_parameter": -1.0, "slope_cm-1_per_GPa": -1.0, "kinetic_energy_and_motion": "Zn 49%, Te 32%, Se 19%"}, {"frequency_cm-1": 65, "symmetry": "A′", "allowed_in": "Raman and infrared", "gruneisen_parameter": -0.9, "slope_cm-1_per_GPa": -1.0, "kinetic_energy_and_motion": "Zn 55%, Se 30%, Te 15%"}, {"frequency_cm-1": 70, "symmetry": "A′", "allowed_in": "Raman and infrared", "gruneisen_parameter": -0.5, "slope_cm-1_per_GPa": -0.6, "kinetic_energy_and_motion": "Zn 55%, Se 27%, Te 18%"}, {"frequency_cm-1": 72, "symmetry": "A″", "allowed_in": "Raman and infrared", "gruneisen_parameter": -0.4, "slope_cm-1_per_GPa": -0.5, "kinetic_energy_and_motion": "Zn 58%, Se 28%"}, {"frequency_cm-1": 86, "symmetry": "A″", "allowed_in": "Raman and infrared", "gruneisen_parameter": -0.1, "slope_cm-1_per_GPa": -0.1, "kinetic_energy_and_motion": "Zn 58%, Se 24%, Te 19%"}, {"frequency_cm-1": 87, "symmetry": "A′", "allowed_in": "Raman and infrared", "gruneisen_parameter": -0.1, "slope_cm-1_per_GPa": -0.1, "kinetic_energy_and_motion": "Zn 58%, Se 24%, Te 17%"}, {"frequency_cm-1": 89, "symmetry": "A′", "allowed_in": "Raman and infrared", "gruneisen_parameter": 0.0, "slope_cm-1_per_GPa": -0.1, "kinetic_energy_and_motion": "Zn 63%, Se 22%, Te 15%"}, {"frequency_cm-1": 92, "symmetry": "A″", "allowed_in": "Raman and infrared", "gruneisen_parameter": 0.0, "slope_cm-1_per_GPa": 0.0, "kinetic_energy_and_motion": "Zn 62%, Se 24%"}, {"frequency_cm-1": 152, "symmetry": "A′", "allowed_in": "Raman and infrared", "gruneisen_parameter": 1.2, "slope_cm-1_per_GPa": 2.9, "kinetic_energy_and_motion": "Zn 39%, Se 34%, Te 27%"}, {"frequency_cm-1": 152, "symmetry": "A″", "allowed_in": "Raman and infrared", "gruneisen_parameter": 1.1, "slope_cm-1_per_GPa": 2.6, "kinetic_energy_and_motion": "Te 39%, Zn 35%, Se 26%"}, {"frequency_cm-1": 158, "symmetry": "A″", "allowed_in": "Raman and infrared", "gruneisen_parameter": 1.2, "slope_cm-1_per_GPa": 3.0, "kinetic_energy_and_motion": "Se 43%, Zn 36%, Te 21%"}, {"frequency_cm-1": 158, "symmetry": "A′", "allowed_in": "Raman and infrared", "gruneisen_parameter": 1.2, "slope_cm-1_per_GPa": 3.1, "kinetic_energy_and_motion": "Se 45%, Zn 32%, Te 23%"}, {"frequency_cm-1": 163, "symmetry": "A″", "allowed_in": "Raman and infrared", "gruneisen_parameter": 0.8, "slope_cm-1_per_GPa": 2.1, "kinetic_energy_and_motion": "Zn 66%, Se 23%; stretches Zn–Te"}, {"frequency_cm-1": 177, "symmetry": "A″", "allowed_in": "Raman and infrared", "gruneisen_parameter": 1.46, "slope_cm-1_per_GPa": 4.2, "kinetic_energy_and_motion": "Zn 66%, Te 20%; stretches Zn–Te"}, {"frequency_cm-1": 178, "symmetry": "A′", "allowed_in": "Raman and infrared", "gruneisen_parameter": 1.42, "slope_cm-1_per_GPa": 4.1, "kinetic_energy_and_motion": "Zn 69%, Te 25%; stretches Zn–Te"}, {"frequency_cm-1": 184, "symmetry": "A′", "allowed_in": "Raman and infrared", "gruneisen_parameter": 1.58, "slope_cm-1_per_GPa": 4.7, "kinetic_energy_and_motion": "Zn 71%, Te 27%; stretches Zn–Te"}, {"frequency_cm-1": 184, "symmetry": "A″", "allowed_in": "Raman and infrared", "gruneisen_parameter": 1.61, "slope_cm-1_per_GPa": 4.8, "kinetic_energy_and_motion": "Zn 69%, Te 24%; stretches Zn–Te"}, {"frequency_cm-1": 189, "symmetry": "A′", "allowed_in": "Raman and infrared", "gruneisen_parameter": 1.59, "slope_cm-1_per_GPa": 4.8, "kinetic_energy_and_motion": "Zn 63%, Te 35%; stretches Zn–Te"}, {"frequency_cm-1": 191, "symmetry": "A″", "allowed_in": "Raman and infrared", "gruneisen_parameter": 1.58, "slope_cm-1_per_GPa": 4.9, "kinetic_energy_and_motion": "Zn 62%, Te 28%; stretches Zn–Te"}, {"frequency_cm-1": 194, "symmetry": "A″", "allowed_in": "Raman and infrared", "gruneisen_parameter": 1.81, "slope_cm-1_per_GPa": 5.7, "kinetic_energy_and_motion": "Zn 47%, Se 46%; stretches Zn–Se"}, {"frequency_cm-1": 199, "symmetry": "A′", "allowed_in": "Raman and infrared", "gruneisen_parameter": 1.83, "slope_cm-1_per_GPa": 5.9, "kinetic_energy_and_motion": "Zn 50%, Se 48%; stretches Zn–Se"}, {"frequency_cm-1": 201, "symmetry": "A′", "allowed_in": "Raman and infrared", "gruneisen_parameter": 2.04, "slope_cm-1_per_GPa": 6.6, "kinetic_energy_and_motion": "Se 51%, Zn 46%; stretches Zn–Se"}, {"frequency_cm-1": 202, "symmetry": "A′", "allowed_in": "Raman and infrared", "gruneisen_parameter": 1.84, "slope_cm-1_per_GPa": 6.0, "kinetic_energy_and_motion": "Se 50%, Zn 47%; stretches Zn–Se"}, {"frequency_cm-1": 202, "symmetry": "A″", "allowed_in": "Raman and infrared", "gruneisen_parameter": 1.75, "slope_cm-1_per_GPa": 5.7, "kinetic_energy_and_motion": "Zn 48%, Se 43%; stretches Zn–Se"}, {"frequency_cm-1": 204, "symmetry": "A″", "allowed_in": "Raman and infrared", "gruneisen_parameter": 1.95, "slope_cm-1_per_GPa": 6.4, "kinetic_energy_and_motion": "Se 61%, Zn 39%; stretches Zn–Se"}, {"frequency_cm-1": 207, "symmetry": "A′", "allowed_in": "Raman and infrared", "gruneisen_parameter": 1.93, "slope_cm-1_per_GPa": 6.5, "kinetic_energy_and_motion": "Se 50%, Zn 49%; stretches Zn–Se"}, {"frequency_cm-1": 210, "symmetry": "A″", "allowed_in": "Raman and infrared", "gruneisen_parameter": 1.97, "slope_cm-1_per_GPa": 6.7, "kinetic_energy_and_motion": "Se 55%, Zn 44%; stretches Zn–Se"}, {"frequency_cm-1": 215, "symmetry": "A″", "allowed_in": "Raman and infrared", "gruneisen_parameter": 1.9, "slope_cm-1_per_GPa": 6.6, "kinetic_energy_and_motion": "Se 60%, Zn 36%; stretches Zn–Se"}, {"frequency_cm-1": 216, "symmetry": "A′", "allowed_in": "Raman and infrared", "gruneisen_parameter": 1.9, "slope_cm-1_per_GPa": 6.6, "kinetic_energy_and_motion": "Se 59%, Zn 36%; stretches Zn–Se"}, {"frequency_cm-1": 222, "symmetry": "A′", "allowed_in": "Raman and infrared", "gruneisen_parameter": 1.86, "slope_cm-1_per_GPa": 6.7, "kinetic_energy_and_motion": "Se 59%, Zn 38%; stretches Zn–Se"}, {"frequency_cm-1": 222, "symmetry": "A″", "allowed_in": "Raman and infrared", "gruneisen_parameter": 1.88, "slope_cm-1_per_GPa": 6.7, "kinetic_energy_and_motion": "Se 58%, Zn 39%; stretches Zn–Se"}], "bulk_modulus_GPa": 62, "percent_change_of_axes_for_1_percent_of_volume": {"a": 0.33, "b": 0.34, "c": 0.33}}, "structure": {"cell": {"a": 7.088, "b": 12.278, "c": 7.086, "beta": 109.43}, "sites": [["Zn", "4a", 0, 0.0824, 0], ["Zn", "4a", 0.0215, 0.2409, 0.5016], ["Zn", "4a", 0.0264, 0.4066, 0.0202], ["Te", "4a", 0.3911, 0.0853, 0.1315], ["Se", "4a", 0.39, 0.2541, 0.6326], ["Se", "4a", 0.3912, 0.4172, 0.1319]], "relaxed_in": "r²SCAN+rVV10", "starting_structure": "a calculated one from the Alexandria database"}, "ground_state": {"method": "r²SCAN+rVV10", "program": "dft", "energy_above_hull_meV_per_atom": 14, "magnetic_order": "none"}, "notes_on_the_results": {"notes": ["A separate calculation of its harmonic spectrum, by frozen waves, found no imaginary mode at its own wavevectors."]}, "run_times": {"this_property": ["r²SCAN+rVV10 relaxation in a fixed cell, 7 runs (12 atoms, 135 k-points): from 17 s (1 step) to 38 s (4 steps) on 16 vCPUs (AMD EPYC), summing to 3.5 min.", "r²SCAN+rVV10 finite-difference Γ-point phonons with their ground state, 3 runs (12 atoms, 60 k-points): 2.3 to 4.0 min each on 16 vCPUs, summing to 9.0 min.", "Together these used 3.3 vCPU-hours."]}}